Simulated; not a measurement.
{"formula": "Sr3TcN3", "space_group": "R-3", "property": "relaxed structure and formation energy", "method": {"name": "r²SCAN", "program": "dft", "known_error": "On compounds other than oxides and halides in our tests, it missed measured formation enthalpies by 0.06 eV per atom and volumes by 1.6% on average. Its competing phases and elements may have used any of our builds. Put on one zero, their energies agreed within 0.13 meV per atom in nine of ten, but about one magnetic run in fifty ended in another state."}, "notes": ["A learned potential took the relaxation's first steps, and DFT finished it. No distortion of lower symmetry was looked for, except any that an order of spins or orbitals brings, so the crystal may be unstable against one.", "The hull is built from a list of measured and predicted phases of these elements, in the same method. Most of those were relaxed by a learned potential and then loosely by DFT, which in a few left the potential's cell as it was.", "In our tests the cohesive energies of 22 transition metals missed by 0.4 eV per atom on average, and a compound carries its elements' errors in proportion.", "The density takes Tc's mass number as 98.", "The formation energy is relative to fcc Sr (ferromagnetic in r²SCAN, unlike the real metal; the moments lower that metal by about 8 meV per Sr atom), hcp Tc and N₂ molecules.", "Technetium has no stable isotope, so this crystal is radioactive."], "caution": "Some of these results are doubtful; see the notes after them.", "structure": {"cell": {"a": 9.597, "c": 10.021}, "sites": [["Sr", "18f", 0.0511, 0.2705, 0.1608], ["Tc", "6c", 0, 0, 0.3817], ["N", "18f", 0.0392, 0.2028, 0.6795]], "relaxed_in": "r²SCAN", "before_relaxation": {"source": "a guess, made by putting other elements into another crystal's structure, and relaxing or resizing it with learned potentials", "space_group": "R-3", "cell": {"a": 9.581, "c": 9.964}, "sites": [["Sr", "18f", 0.0505, 0.2721, 0.1586], ["Tc", "6c", 0, 0, 0.3789], ["N", "18f", 0.0395, 0.2031, 0.6833]]}}, "values": {"formation_energy_eV_per_atom": -0.853, "energy_above_hull_meV_per_atom": 0, "cohesive_energy_eV_per_atom": 4.57, "band_gap_eV": 0.0, "states_at_fermi_level_per_eV_per_atom": 0.15, "unenhanced_sommerfeld_coefficient_mJ_per_K2_per_mol_of_atoms": 0.35, "density_g_per_cm3": 5.02, "volume_Å3_per_atom": 19.03, "magnetic_order": "none", "dimensions_of_bonding": 3, "is_polar": false, "nearest_neighbours_Å": {"Tc–N": 1.89, "Sr–N": 2.68}, "neighbours": {"Sr": "5 N at 2.68 to 2.75 Å [distorted SrN₅ square pyramid]", "Tc": "3 N at 1.89 Å and 1 Tc at 2.37 Å [TcN₃, with angles of 110°]", "N": "1 Tc at 1.89 Å and 5 Sr at 2.68 to 2.75 Å"}, "shortest_distances_of_other_pairs_Å": {"Sr–Tc": 3.26, "Sr–Sr": 3.39}, "lowest_mixture_of_other_formulas": [{"formula": "Sr3TcN4", "space_group": "C2/c", "share_of_atoms": 0.686, "formation_energy_eV_per_atom": -0.9, "structure_is_by_analogy": true}, {"formula": "Sr2N", "space_group": "R-3m", "share_of_atoms": 0.257, "formation_energy_eV_per_atom": -0.683, "structure_is_from": "the Materials Project"}, {"formula": "Tc", "share_of_atoms": 0.057}], "energy_above_that_mixture_meV_per_atom": -61}, "notes_on_the_results": {"notes": ["The states at the Fermi level are averaged over about 0.1 eV. Its bands overlap so little that this average may be what gives it most of them, so they and the Sommerfeld coefficient are only rough.", "Through its 5 N, Sr shares edges with 6 Sr and 1 Tc, and corners with 8 Sr (Sr–N–Sr 95 to 169°) and 3 Tc. Through its 3 N, Tc shares edges with 3 Sr, and corners with 9 Sr.", "Another structure of this formula, one built by analogy with a form of Sr₃RuN₃, in space group P6_3/m, lies 33 meV per atom above the crystal.", "The relaxed crystal is itself among the listed phases, one built by analogy with a form of Sr₃GeN₃.", "No lower state came from starting with parallel or opposed spins.", "It has no gap, as the valence and conduction bands overlap, by at least 0.12 eV.", "Its bands, in r²SCAN, touch or overlap only slightly, and that functional can close a real gap."]}, "run_times": {"relaxation_and_ground_state": ["The learned potential PET-MAD, first guess at the structure, which DFT may not use (14 atoms): 19 s on 4 vCPUs (AMD EPYC).", "r²SCAN single point, 2 runs (14 atoms): 6 s (128 k-points, light settings) and 10 s (54 k-points, spin-polarised) on 4 vCPUs (AMD EPYC).", "r²SCAN single point, 9 runs: from 4 s (14 atoms, 128 k-points, spin-polarised, light settings) to 21 s (28 atoms, 64 k-points, spin-polarised, light settings) on 16 vCPUs (AMD EPYC), summing to 76 s.", "r²SCAN relaxation (14 atoms, 160 k-points, 6 steps): 7 s on 16 vCPUs (AMD EPYC).", "r²SCAN single point with band energies (14 atoms, 160 k-points, bands at 156 k-points): 8 s on 16 vCPUs (AMD EPYC).", "r²SCAN single point with band energies, 2 runs (14 atoms, 160 k-points): 10 s (bands at 7 k-points) and 12 s (bands at 14 k-points) on 4 vCPUs (AMD EPYC).", "Together these used 28 vCPU-minutes."]}}